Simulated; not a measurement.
{"formula": "RbGaPo2", "space_group": "I4/mcm", "property": "spin–orbit splittings at the band edges", "method": {"name": "r²SCAN with spin–orbit coupling", "program": "dft", "known_error": "In our tests on 11 semiconductors with no atom heavier than tellurium, r²SCAN's split-off energies were typically 5% under the measured ones (in Carrier and Wei, arXiv:cond-mat/0403409), while its gaps are usually too narrow, and its spin splittings have had only one test against measurement (Sakano et al., arXiv:1205.3005)."}, "notes": ["The bands, and so the gap, were made self-consistent with spin–orbit coupling, with no atom moved.", "The crystal has an inversion, which with time reversal keeps every level twofold, so no band's spins are split.", "Coordinates of k are in the reciprocal axes of the conventional cell.", "The remaining notes are on the crystal's structure and ground state.", "Nearly all the compounds of Po from which the hull is built are copies of like elements' compounds, so a missing competing phase is likelier than usual.", "The ground state's two gaps alone don't show whether spin–orbit coupling has inverted the bands.", "Without spin–orbit coupling, the gap in r²SCAN+rVV10 of a compound of Pb, Bi or Po can be far wider than the real one, as it is in PbTe and Bi₂Te₃.", "With spin–orbit coupling a gap in r²SCAN+rVV10 is usually too narrow, unless the bands are inverted, so it needn't be nearer the real one than the gap without."], "caution": "Some of these results are doubtful; see the notes after them.", "values": {"r²SCAN_gap_without_the_coupling_eV": 0.7, "r²SCAN_gap_with_the_coupling_eV": 0.1, "valence_top_at": "Γ", "conduction_bottom_at": "zone-boundary point k = (1, 0, 0)", "valence_spin_splitting_meV": 0, "valence_spin_splitting_coefficient_α_eV_Å": 0, "conduction_spin_splitting_meV": 0, "conduction_spin_splitting_coefficient_α_eV_Å": 0}, "structure": {"cell": {"a": 8.926, "c": 7.195}, "sites": [["Rb", "4a", 0, 0, 0.25], ["Ga", "4b", 0, 0.5, 0.25], ["Po", "8h", 0.1652, 0.6652, 0]], "relaxed_in": "r²SCAN+rVV10", "starting_structure": "a guess, made by putting other elements into another crystal's structure, with its cell estimated from like compounds, by learned potentials and a fit to DFT's volumes"}, "ground_state": {"method": "r²SCAN+rVV10", "program": "dft", "energy_above_hull_meV_per_atom": 0, "magnetic_order": "none"}, "notes_on_the_results": {"notes": ["In so narrow a gap the coupling may have inverted the bands, which this calculation doesn't check.", "Without the coupling, neither edge is a threefold level that lies clear of the other bands, so no split-off energy is given."]}, "run_times": {"this_property": ["r²SCAN single point, 2 runs (8 atoms): 6 s (32 k-points) and 11 s (192 k-points) on 4 vCPUs (AMD EPYC).", "r²SCAN single point with band energies, 2 runs (8 atoms, 96 k-points): 9 s (bands at 10 k-points) and 30 s (bands at 51 k-points) on 4 vCPUs.", "r²SCAN+SOC single point with band energies (8 atoms, 45 k-points, with a search for the band edges over many further k-points): 2.2 min on 16 vCPUs (Intel Xeon).", "Together these used 40 vCPU-minutes."]}}